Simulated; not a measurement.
{"formula": "Gd3Ga5O12", "space_group": "Ia-3d", "property": "relaxed structure and ground state", "method": {"name": "vdW-DF2", "program": "VASP 6.6.1", "in_general": "The crystal is relaxed with density functional theory in VASP, a plane-wave PAW code, using vdW-DF2, a nonlocal van der Waals functional, with spin. DFT starts from a learned potential's guess (PET-MAD or PET-OMat) where that lies near the starting structure, and from the starting structure too where the guess goes far. A few collinear magnetic orders are tried wherever a moment survives, and the relaxation keeps the starting symmetry unless such an order lowers it. All this is at 0 K, for perfectly ordered crystals, without zero-point energy, spin–orbit coupling or a Hubbard U. VASP gives the energies, forces and stresses, and our own optimiser moves the atoms and the cell, with the stress corrected for the finite cutoff."}, "values": {"volume_Å3_per_atom": 12.89, "density_g_per_cm3": 6.52, "formation_energy_eV_per_atom": -2.701, "band_gap_eV": 2.81, "least_direct_gap_eV": 2.81, "magnetic_order": "antiferromagnetic", "net_spin_moment_μB_per_formula_unit": 0.0, "largest_atomic_spin_moment_μB": 6.84}, "structure": {"cell": {"a": 12.729}, "sites": [["Gd", "24c", 0.125, 0, 0.25], ["Ga", "16a", 0, 0, 0], ["Ga", "24d", 0.375, 0, 0.25], ["O", "96h", 0.0278, 0.0543, 0.6502]], "relaxed_in": "vdW-DF2", "starting_structure": "a measured one from the Crystallography Open Database", "before_relaxation": {"space_group": "Ia-3d", "cell": {"a": 12.383}, "sites": [["Gd", "24c", 0.125, 0, 0.25], ["Ga", "16a", 0, 0, 0], ["Ga", "24d", 0.375, 0, 0.25], ["O", "96h", 0.0289, 0.0542, 0.6494]]}}, "measured": ["Measured at an unlisted temperature: a = 12.383 Å (Sawada, Journal of Solid State Chemistry, 1997; COD 9013458). The relaxed volume is 8.6% larger. In the measured cell, the relaxed fractional coordinates put every atom within 0.02 Å of its measured place."], "notes_on_the_results": {"notes": ["Relaxed Gd₃Ga₅O₁₂: space group Ia-3d, 80 atoms in the primitive cell, 12.89 Å³ per atom, 6.52 g/cm³", "Neighbours: Gd has 8 O (4 at 2.42 and 4 at 2.54 Å). Ga1 has 6 O at 2.06 Å [GaO₆ octahedron, angles 85 to 95°]. Ga2 has 4 O at 1.90 Å [GaO₄ tetrahedron, angles 99 to 115°]. O has 2 Ga at 1.90 and 2.06 Å (127° apart) and 2 Gd at 2.42 and 2.54 Å. The shortest Gd–Ga distance is 3.18 Å, Ga–Ga 3.56 Å and Gd–Gd 3.90 Å.", "Formation energy: −2.701 eV per atom, from hcp Gd (space group P6_3/mmc, antiferromagnetic in vdW-DF2, unlike the real metal), α-Ga (space group Cmce) and O₂ molecules.", "Magnetism: antiferromagnetic, with no net moment. Spins are opposed in half of the Gd–Gd pairs at 3.90 Å. The spins form alternating (111) layers, 1.8 Å apart. The moments within atomic spheres, whose radii are about 0.4 of each atom's shortest bond and so grow with it, are Gd ±6.84 μB. A doubled cell would be over our limit of 80 atoms, so spins that are one cell apart were parallel in every start.", "This is the lowest state found from four collinear starts. On the structure relaxed from parallel spins, rougher runs with fewer k-points give the states these energies in meV per Gd, by the share of Gd–Gd pairs that are opposed: this order (half at 3.90 Å, half at 5.95 Å and none at 6.36 Å), −0.6; half at 3.90 Å, half at 5.95 Å and all at 6.36 Å, −0.6; none at 3.90 Å, all at 5.95 Å and all at 6.36 Å, −0.1; parallel, 0. With the full k-points, and relaxed only where that promised a gain, this state lies 0.6 meV per Gd below parallel spins. This order promised next to none, so its structure is the one to which the parallel start relaxed.", "Band gap (vdW-DF2): 2.81 eV, direct, at Γ."]}, "run_times": {"this_calculation": ["The learned potential PET-OMat, first guess at the structure, which DFT may not use (80 atoms): 6 s on 4 vCPUs (AMD EPYC).", "VASP, vdW-DF2 single point, 7 runs (80 atoms, spin-polarised): from 6.7 min (2×2×2 k-mesh, light settings) to 2.5 h (3×3×3 k-mesh) on 32 vCPUs, summing to 4.8 h.", "The learned potential PET-OMat, finite-difference Hessian to precondition DFT's relaxation (80 atoms): 7 s on 4 vCPUs (AMD EPYC).", "VASP, vdW-DF2 relaxation (80 atoms, 2×2×2 k-mesh, spin-polarised, 3 steps): 1.9 h on 32 vCPUs (Intel Xeon).", "VASP, vdW-DF2 single point with band energies (80 atoms, 3×3×3 k-mesh, bands at 16 k-points, spin-polarised): 1.8 h on 32 vCPUs (AMD EPYC).", "Together these used 270 vCPU-hours."]}}